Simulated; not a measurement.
{"formula": "V2O5", "space_group": "Cmcm", "property": "shifts of the vibrations at Γ with pressure", "method": {"name": "harmonic modes at Γ, from force constants by displacements in r²SCAN+rVV10, in cells with 2% less and more volume, with the shape and atoms relaxed", "program": "The DFT code, with our own scripts for the modes and their slopes", "known_error": "In our tests on 14 insulators without moments, half of 62 measured slopes, all under 10 cm⁻¹ per GPa, were met within 0.4, and nine in ten within 1.1."}, "notes": ["A Grüneisen parameter is −d ln ν/d ln V, and a slope is that times the frequency over the bulk modulus, both at zero pressure and 0 K.", "Under 50 cm⁻¹ neither a Grüneisen parameter nor a slope counts as a value, since a small error in the forces can change them much.", "In our tests, two codes' Grüneisen parameters differed by up to 0.15 for lines above 170 cm⁻¹, and mostly by up to 0.4 for those from 90 to 150, and none under 90 was compared. For a line near 90 cm⁻¹ that pressure softens fast, they were −5.9 and −4.4.", "Polar modes are taken at their transverse frequencies.", "Wavevectors q are in the reciprocal axes of the conventional cell. After ≡ comes the shortest equivalent one.", "The remaining notes are on the crystal's structure and ground state.", "In our tests on thirteen oxides of pentavalent V, the gap in r²SCAN was from 13% narrower than the measured one to 30% wider, and more often wider."], "caution": "Some of these results are doubtful; see the notes after them.", "structure": {"cell": {"a": 3.529, "b": 9.737, "c": 11.371}, "sites": [["V", "8f", 0, 0.2031, 0.1047], ["O", "4c", 0, 0.2706, 0.25], ["O", "8f", 0, 0.0433, 0.1197], ["O", "8f", 0, 0.2506, 0.5682]], "relaxed_in": "r²SCAN+rVV10", "starting_structure": "a calculated one from the Alexandria database"}, "values": {"highest_mode_slope_cm-1_per_GPa": -1.1, "highest_mode_gruneisen_parameter": -0.03, "least_gruneisen_parameter_of_modes_from_50_cm-1": -1.6, "modes": [{"frequency_cm-1": 41, "symmetry": "B1u", "allowed_in": "infrared", "gruneisen_parameter": null, "slope_cm-1_per_GPa": null, "kinetic_energy_and_motion": "V 51%, O 49%"}, {"frequency_cm-1": 67, "symmetry": "Au", "allowed_in": "neither Raman nor infrared", "gruneisen_parameter": 0.0, "slope_cm-1_per_GPa": -0.1, "kinetic_energy_and_motion": "V 61%, O 39%"}, {"frequency_cm-1": 83, "symmetry": "Ag", "allowed_in": "Raman", "gruneisen_parameter": -1.0, "slope_cm-1_per_GPa": -3.6, "kinetic_energy_and_motion": "O 52%, V 48%"}, {"frequency_cm-1": 114, "symmetry": "B3g", "allowed_in": "Raman", "gruneisen_parameter": -1.6, "slope_cm-1_per_GPa": -7.7, "kinetic_energy_and_motion": "O 50%, V 50%"}, {"frequency_cm-1": 131, "symmetry": "B2u", "allowed_in": "infrared", "gruneisen_parameter": 1.9, "slope_cm-1_per_GPa": 10.5, "kinetic_energy_and_motion": "O 82%, V 18%"}, {"frequency_cm-1": 138, "symmetry": "B2g", "allowed_in": "Raman", "gruneisen_parameter": 0.7, "slope_cm-1_per_GPa": 4.0, "kinetic_energy_and_motion": "V 52%, O 48%"}, {"frequency_cm-1": 142, "symmetry": "B1g", "allowed_in": "Raman", "gruneisen_parameter": 0.8, "slope_cm-1_per_GPa": 4.7, "kinetic_energy_and_motion": "V 52%, O 48%"}, {"frequency_cm-1": 194, "symmetry": "Ag", "allowed_in": "Raman", "gruneisen_parameter": 0.92, "slope_cm-1_per_GPa": 7.4, "kinetic_energy_and_motion": "O 87%"}, {"frequency_cm-1": 198, "symmetry": "B3g", "allowed_in": "Raman", "gruneisen_parameter": 0.46, "slope_cm-1_per_GPa": 3.8, "kinetic_energy_and_motion": "O 62%, V 38%"}, {"frequency_cm-1": 221, "symmetry": "B3u", "allowed_in": "infrared", "gruneisen_parameter": 0.39, "slope_cm-1_per_GPa": 3.5, "kinetic_energy_and_motion": "O 100%"}, {"frequency_cm-1": 242, "symmetry": "B1g", "allowed_in": "Raman", "gruneisen_parameter": -0.07, "slope_cm-1_per_GPa": -0.7, "kinetic_energy_and_motion": "O 99%"}, {"frequency_cm-1": 245, "symmetry": "B1u", "allowed_in": "infrared", "gruneisen_parameter": -0.11, "slope_cm-1_per_GPa": -1.1, "kinetic_energy_and_motion": "O 89%"}, {"frequency_cm-1": 263, "symmetry": "Au", "allowed_in": "neither Raman nor infrared", "gruneisen_parameter": 0.0, "slope_cm-1_per_GPa": 0.0, "kinetic_energy_and_motion": "O 82%, V 18%"}, {"frequency_cm-1": 277, "symmetry": "B3u", "allowed_in": "infrared", "gruneisen_parameter": -0.26, "slope_cm-1_per_GPa": -3.0, "kinetic_energy_and_motion": "O 74%, V 26%"}, {"frequency_cm-1": 278, "symmetry": "B1g", "allowed_in": "Raman", "gruneisen_parameter": -0.24, "slope_cm-1_per_GPa": -2.7, "kinetic_energy_and_motion": "O 57%, V 43%"}, {"frequency_cm-1": 281, "symmetry": "B2g", "allowed_in": "Raman", "gruneisen_parameter": -0.18, "slope_cm-1_per_GPa": -2.1, "kinetic_energy_and_motion": "O 55%, V 45%"}, {"frequency_cm-1": 286, "symmetry": "B2u", "allowed_in": "infrared", "gruneisen_parameter": 0.04, "slope_cm-1_per_GPa": 0.5, "kinetic_energy_and_motion": "O 73%, V 27%"}, {"frequency_cm-1": 299, "symmetry": "Ag", "allowed_in": "Raman", "gruneisen_parameter": -0.03, "slope_cm-1_per_GPa": -0.4, "kinetic_energy_and_motion": "O 87%"}, {"frequency_cm-1": 300, "symmetry": "B3g", "allowed_in": "Raman", "gruneisen_parameter": -0.04, "slope_cm-1_per_GPa": -0.5, "kinetic_energy_and_motion": "O 83%, V 17%"}, {"frequency_cm-1": 364, "symmetry": "B3g", "allowed_in": "Raman", "gruneisen_parameter": 0.09, "slope_cm-1_per_GPa": 1.3, "kinetic_energy_and_motion": "V 52%, O 48%"}, {"frequency_cm-1": 370, "symmetry": "B1u", "allowed_in": "infrared", "gruneisen_parameter": 0.07, "slope_cm-1_per_GPa": 1.1, "kinetic_energy_and_motion": "O 71%, V 29%"}, {"frequency_cm-1": 370, "symmetry": "B2u", "allowed_in": "infrared", "gruneisen_parameter": -0.15, "slope_cm-1_per_GPa": -2.3, "kinetic_energy_and_motion": "O 94%"}, {"frequency_cm-1": 422, "symmetry": "Ag", "allowed_in": "Raman", "gruneisen_parameter": 0.04, "slope_cm-1_per_GPa": 0.7, "kinetic_energy_and_motion": "O 62%, V 38%"}, {"frequency_cm-1": 443, "symmetry": "B1u", "allowed_in": "infrared", "gruneisen_parameter": 0.34, "slope_cm-1_per_GPa": 6.3, "kinetic_energy_and_motion": "O 78%, V 22%"}, {"frequency_cm-1": 516, "symmetry": "Ag", "allowed_in": "Raman", "gruneisen_parameter": 0.41, "slope_cm-1_per_GPa": 8.8, "kinetic_energy_and_motion": "O 77%, V 23%"}, {"frequency_cm-1": 517, "symmetry": "Au", "allowed_in": "neither Raman nor infrared", "gruneisen_parameter": 0.28, "slope_cm-1_per_GPa": 6.1, "kinetic_energy_and_motion": "O 80%, V 20%; stretches V–O"}, {"frequency_cm-1": 521, "symmetry": "B3g", "allowed_in": "Raman", "gruneisen_parameter": 0.19, "slope_cm-1_per_GPa": 4.1, "kinetic_energy_and_motion": "O 99%"}, {"frequency_cm-1": 522, "symmetry": "B3u", "allowed_in": "infrared", "gruneisen_parameter": 0.27, "slope_cm-1_per_GPa": 5.8, "kinetic_energy_and_motion": "O 82%, V 18%; stretches V–O"}, {"frequency_cm-1": 526, "symmetry": "B2u", "allowed_in": "infrared", "gruneisen_parameter": 0.26, "slope_cm-1_per_GPa": 5.7, "kinetic_energy_and_motion": "O 77%, V 23%"}, {"frequency_cm-1": 562, "symmetry": "Ag", "allowed_in": "Raman", "gruneisen_parameter": 0.27, "slope_cm-1_per_GPa": 6.2, "kinetic_energy_and_motion": "O 60%, V 40%"}, {"frequency_cm-1": 648, "symmetry": "B2u", "allowed_in": "infrared", "gruneisen_parameter": 0.24, "slope_cm-1_per_GPa": 6.5, "kinetic_energy_and_motion": "O 54%, V 46%"}, {"frequency_cm-1": 731, "symmetry": "B2g", "allowed_in": "Raman", "gruneisen_parameter": 0.35, "slope_cm-1_per_GPa": 10.5, "kinetic_energy_and_motion": "O 96%; stretches V–O"}, {"frequency_cm-1": 731, "symmetry": "B1g", "allowed_in": "Raman", "gruneisen_parameter": 0.34, "slope_cm-1_per_GPa": 10.4, "kinetic_energy_and_motion": "O 96%; stretches V–O"}, {"frequency_cm-1": 775, "symmetry": "B1u", "allowed_in": "infrared", "gruneisen_parameter": 0.08, "slope_cm-1_per_GPa": 2.5, "kinetic_energy_and_motion": "O 93%; stretches V–O"}, {"frequency_cm-1": 924, "symmetry": "B3g", "allowed_in": "Raman", "gruneisen_parameter": 0.06, "slope_cm-1_per_GPa": 2.2, "kinetic_energy_and_motion": "O 82%, V 18%; stretches V–O"}, {"frequency_cm-1": 1067, "symmetry": "B1u", "allowed_in": "infrared", "gruneisen_parameter": -0.03, "slope_cm-1_per_GPa": -1.3, "kinetic_energy_and_motion": "O 76%, V 24%; stretches V–O"}, {"frequency_cm-1": 1079, "symmetry": "B2u", "allowed_in": "infrared", "gruneisen_parameter": -0.02, "slope_cm-1_per_GPa": -0.9, "kinetic_energy_and_motion": "O 75%, V 25%; stretches V–O"}, {"frequency_cm-1": 1088, "symmetry": "B3g", "allowed_in": "Raman", "gruneisen_parameter": -0.03, "slope_cm-1_per_GPa": -1.2, "kinetic_energy_and_motion": "O 76%, V 24%; stretches V–O"}, {"frequency_cm-1": 1097, "symmetry": "Ag", "allowed_in": "Raman", "gruneisen_parameter": -0.03, "slope_cm-1_per_GPa": -1.1, "kinetic_energy_and_motion": "O 75%, V 25%; stretches V–O"}], "bulk_modulus_GPa": 24, "percent_change_of_axes_for_1_percent_of_volume": {"a": 0.01, "b": 0.9, "c": 0.09}}, "measured": ["Measured on V2O5 (Pmmn): bulk modulus 50 GPa."], "ground_state": {"method": "r²SCAN+rVV10", "program": "dft", "energy_above_hull_meV_per_atom": 58, "magnetic_order": "none"}, "notes_on_the_results": {"notes": ["Its harmonic spectrum, by frozen waves, has a mode of 37i cm⁻¹ at the zone-boundary point q = (1, 0, 0) ≡ (0, 1, 0), so the crystal may distort at 0 K, and all of this is for the undistorted structure.", "The remaining notes are on the crystal's structure and ground state.", "The crystal lies 58 meV per atom above another structure of this formula, one from our own calculations in space group P4/n.", "Another structure of this formula, a measured one (COD 2020756) in space group Pmmn, lies 44 meV per atom below the crystal."]}, "run_times": {"this_property": ["r²SCAN+rVV10 relaxation in a fixed cell, 6 runs (14 atoms, 192 k-points): from 12 s (1 step) to 22 s (5 steps) on 16 vCPUs (AMD EPYC), summing to 95 s.", "r²SCAN+rVV10 finite-difference Γ-point phonons with their ground state, 3 runs (14 atoms, 80 k-points): 55 to 92 s each on 16 vCPUs (Intel Xeon), summing to 3.5 min.", "Together these used 81 vCPU-minutes."]}}